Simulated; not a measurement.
{"formula": "Sr2Au6ZnSn", "space_group": "C2/m", "property": "electric field gradients and quadrupole couplings", "method": {"name": "r²SCAN", "program": "dft", "known_error": "These runs use's own PAW data, which differ from the ground state's."}, "notes": ["The gradients are for atoms at rest. Vzz is the tensor's principal value of largest size. A coupling is the size of eQVzz/h, for the isotope's tabulated quadrupole moment Q (Stone, IAEA, INDC(NDS)-0833, 2021). A site's number counts its element's sites in the structure's order.", "Spin–orbit coupling is left out, which can move the gradients at and beside Au and Sn. In our tests it moved some heavy elements' by next to nothing, and Bi's in Bi₂Se₃ by over half."], "caution": "Some of these results are doubtful; see the notes after them.", "structure": {"cell": {"a": 13.153, "b": 5.588, "c": 9.101, "beta": 134.01}, "sites": [["Sr", "4i", 0.249, 0, 0.789], ["Au", "4i", 0.2437, 0, 0.3903], ["Au", "8j", 0.0024, 0.2491, 0.7638], ["Zn", "2a", 0, 0, 0], ["Sn", "2d", 0, 0.5, 0.5]], "relaxed_in": "r²SCAN", "starting_structure": "a calculated one from the Alexandria database"}, "values": {"sites": {"Sr": {"Vzz_1e21_V_per_m2": 0.84, "asymmetry": 0.48, "isotope": "87Sr", "quadrupole_coupling_size_MHz": 6.16, "highest_NQR_line_MHz": 1.01}, "Au1": {"Vzz_1e21_V_per_m2": -20.0, "asymmetry": 0.05, "Vzz_axis": "at 37° to its shortest bond (to Zn)", "isotope": "197Au", "quadrupole_coupling_size_MHz": 265, "highest_NQR_line_MHz": 132}, "Au2": {"Vzz_1e21_V_per_m2": -19.9, "asymmetry": 0.3, "Vzz_axis": "at 37° to its shortest bond (to Zn)", "isotope": "197Au", "quadrupole_coupling_size_MHz": 264, "highest_NQR_line_MHz": 134}, "Zn": {"Vzz_1e21_V_per_m2": -6.19, "asymmetry": 0.33, "isotope": "67Zn", "quadrupole_coupling_size_MHz": 18.3, "highest_NQR_line_MHz": 5.37}, "Sn": {"Vzz_1e21_V_per_m2": -10.5, "asymmetry": 0.23}}}, "ground_state": {"method": "r²SCAN", "program": "dft", "energy_above_hull_meV_per_atom": 87, "magnetic_order": "none"}, "notes_on_the_results": {"notes": ["By Löwdin's projections in the DFT code, Au1's d orbitals hold 9.75 electrons, and dxy + dx²−y² − (dxz + dyz)/2 − dz² is +0.04, with z along the axis of Vzz; Au2's d orbitals hold 9.72 electrons, and dxy + dx²−y² − (dxz + dyz)/2 − dz² is +0.05, with z along the axis of Vzz. These counts move charge from anions to cations, so they compare only between sites with like neighbours, and to about 0.03 electron. A positive imbalance makes Vzz more positive, but uneven p orbitals, which aren't counted, often outweigh it.", "The gradient at Au1 and Au2 is less sure than the known error says. Those of linear gold(I) were 11 to 38% too small, and those of square-planar gold(III) up to 1.9 mm/s off, most of all where the measured one is near zero.", "At Sr, Zn and Sn, a coarser mesh of k-points may change the gradient by up to a quarter, or by 0.04 × 10²¹ V/m² where it is small."]}, "run_times": {"this_property": ["r²SCAN single point with electric field gradients (10 atoms, 1,944 k-points): 73 s on 16 vCPUs (Intel Xeon).", "r²SCAN single point with electric field gradients on a coarser k-mesh as a check (10 atoms, 768 k-points): 1.9 min on 4 vCPUs (Intel Xeon).", "r²SCAN single point (10 atoms, 360 k-points): 24 s on 16 vCPUs (Intel Xeon).", "Together these used 33 vCPU-minutes."]}}